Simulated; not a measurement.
{"material": "amorphous SiO₂/largely crystalline HfO₂ with an oxide layer of 50% B and 50% Ca, at 10.9×10¹⁴ cations/cm²", "family": "thinner and thicker dipole layers between amorphous silica and largely crystalline hafnia", "design": {"dopant": "B", "codopant": "Ca", "share": 50, "cations": 12}, "added_cations_1e14_per_cm2": {"B": 5.44, "Ca": 5.44}, "method": "Learned potentials made this structure. NEP89 quenched the two films, and PET-MAD relaxed them, and then, with every mass set to 25 u, melted the middle of the stack at 5000 K, held it at 3200 K for 4.5 ps, cooled it to 1400 K in 9 ps and then to 100 K, and relaxed it. r²SCAN at 500 eV (PAW, Γ point, dipole correction) then relaxed it for up to 12 steps, towards 0.12 eV/Å. Atoms tagged 0 stayed where the potentials put them, and those tagged 2 moved as one body. The undoped stacks' and crystalline oxides' values were calculated beforehand in the DFT code, with the same PAW files. A threshold shift is the vacuum step of a blank, which is the same stack with a layer of HfO₂, less this stack's. The blank's layer has as many cations as this one. What HSE06 adds to the blank is taken from a blank with eight. No cell was tested for whether bonds still join the silica to the hafnia.", "check_against_measurements": "At this dose the method failed its check. With La, Al and Y, mean shifts from the blank were 0.37 V off, where predicting no shift gives 0.29, though the three came out in the measured order. From the stack with no layer, which wasn't the check's zero, they were 0.20 V off. The measured values were interpolated or scaled from other doses, and the other elements and quantities are unchecked at this one. No measured shift was compared for B. No measured shift was compared for Ca.", "limits": "There is no silicon channel, gate metal or fixed charge, and the layer was put at the interface by hand. The potentials have no explicit long-range electrostatics. PET-MAD's energies favour large dipoles more than r²SCAN's do, so it probably exaggerates differences between layers. The slab's free faces can set its gap. The melt's height is fixed by an assumed volume for each oxide, which the added thickness mostly repeats.", "note": "This is one small glass. Its step scatters from glass to glass by 0.6 to 1.2 V, depending on the layer, so only the mean of many is a prediction. A state's shares are as the DFT code divides it among the atoms, and another division would give other shares.", "zero_of_the_shifts": "The blank only adds HfO₂ to HfO₂, which should shift nothing, yet its vacuum step lies 0.41 ± 0.05 V from that of the stack with no layer, for an unknown cause. So the zero of these shifts is unsure by about that much, and those from the blank were mostly more negative than the measured ones.", "threshold_shift_of_all_cells_V": {"mean": -0.853, "standard_error": 0.074, "cells": 128, "mean_from_the_stack_with_no_layer": -0.443}, "r2SCAN": {"vacuum_step_hafnia_less_silica_eV": -1.601, "slab_gap_eV": 3.716, "highest_filled_state_shares": {"Si": 0.03, "O": 0.95, "Hf": 0.0, "Ca": 0.02, "B": 0.0}, "lowest_empty_state_shares": {"Si": 0.0, "O": 0.4, "Hf": 0.6, "Ca": 0.0, "B": 0.0}, "threshold_shift_V": -0.023, "largest_force_left_eV_per_angstrom": 0.165, "dopants": {"B": {"effective_coordination_number": 3.12, "oxygen_bond_angstrom": 1.389, "share_of_its_oxygens_on_Si": 0.53, "share_of_its_oxygens_on_Hf": 0.24}, "Ca": {"effective_coordination_number": 4.24, "oxygen_bond_angstrom": 2.328, "share_of_its_oxygens_on_Si": 0.65, "share_of_its_oxygens_on_Hf": 0.3}}, "Si_O_Si_bridges": 39, "oxygens_on_one_Si": 18, "O_O_bonds": 0}, "structure_from_the_learned_potentials": {"cell_angstrom": [10.5, 10.5, 30.0], "elements": "Si Si O O O O Si Si O Si Si Si O O Si O O O O O Si Si Si O Si Si O O Si Si O Si O O O O O Si Si O O O O O O O O O O O Si O Si O O O Si O O O Si O O O O O O O O Si Si O O O O O Hf Hf Hf O O O Hf O O O O O Hf O Hf O Hf O O O O Hf O O Hf O Hf Hf Hf O O Hf Hf O Hf O O O O O Hf O O O O O Hf Hf Hf O Hf O Hf O O O O O O Hf O O O O O Hf O Hf O Ca O Ca Ca O O B B O O O Ca O O O B O B B O O O O Ca Ca B", "tags": "111011101000100000101010100111110001000011100110010010100101111001100101112111111212122221212121122212221112112222121112212121122211112222221121111111111111111111111111111", "positions_angstrom": [[2.83, 10.443, 12.906], [8.047, 1.073, 9.303], [4.565, 5.483, 10.419], [2.651, 1.291, 7.37], [1.619, 9.906, 13.88], [6.592, 9.948, 12.026], [4.673, 6.797, 11.425], [8.625, 1.405, 6.26], [8.45, 8.076, 12.761], [2.862, 2.906, 7.3], [1.826, 6.92, 8.653], [10.411, 3.842, 6.211], [2.449, 6.459, 14.673], [6.499, 3.457, 7.534], [7.624, 4.631, 7.578], [4.256, 3.054, 6.379], [7.015, 5.874, 6.754], [8.949, 10.359, 5.838], [8.533, 6.765, 15.114], [7.37, 8.236, 5.712], [9.926, 2.013, 11.137], [3.783, 0.12, 7.407], [3.222, 4.652, 10.0], [3.461, 9.398, 6.376], [7.214, 8.501, 11.849], [7.291, 8.768, 8.918], [8.755, 1.414, 7.904], [10.028, 5.622, 13.109], [0.153, 4.413, 13.899], [7.884, 3.847, 10.378], [9.339, 1.891, 12.645], [3.631, 2.804, 15.363], [2.096, 7.242, 5.507], [6.136, 8.044, 8.028], [7.091, 1.838, 5.774], [3.176, 4.171, 14.666], [9.135, 4.276, 7.123], [0.604, 6.722, 5.994], [6.324, 7.329, 6.565], [3.176, 3.6, 8.759], [2.878, 1.553, 12.727], [1.021, 1.899, 10.992], [7.212, 2.333, 9.966], [7.843, 4.937, 9.141], [9.776, 2.42, 5.628], [7.626, 8.106, 10.301], [1.74, 8.321, 9.494], [1.421, 3.504, 6.794], [3.222, 7.095, 7.83], [9.472, 3.43, 10.498], [3.409, 7.758, 6.352], [8.639, 8.682, 7.959], [8.38, 7.414, 16.544], [4.869, 7.239, 5.843], [4.244, 8.016, 10.46], [10.0, 7.893, 5.729], [8.78, 8.806, 6.311], [2.726, 9.82, 11.43], [7.026, 10.352, 9.166], [4.789, 1.891, 14.627], [2.012, 2.692, 11.999], [4.148, 3.251, 16.858], [2.022, 5.712, 9.715], [5.224, 0.85, 7.183], [3.758, 9.966, 8.868], [1.096, 3.46, 13.038], [2.998, 3.708, 11.283], [0.204, 5.249, 5.374], [0.657, 6.54, 7.612], [3.106, 9.059, 10.046], [5.748, 2.313, 6.662], [9.256, 0.769, 10.342], [5.994, 7.668, 18.96], [6.306, 2.511, 21.0], [7.939, 2.471, 24.621], [8.437, 7.464, 19.799], [7.212, 5.929, 19.209], [4.684, 4.099, 20.493], [4.717, 7.654, 20.482], [0.878, 7.699, 18.929], [3.853, 2.294, 20.367], [2.69, 5.976, 24.614], [10.199, 7.925, 20.546], [10.381, 2.474, 24.564], [2.698, 9.434, 16.93], [7.941, 5.97, 24.616], [2.683, 9.475, 24.618], [10.335, 7.727, 22.607], [9.086, 7.723, 24.193], [3.829, 9.669, 20.097], [6.499, 9.471, 23.093], [1.046, 2.465, 20.999], [9.087, 0.72, 24.196], [3.518, 5.902, 20.761], [7.612, 4.218, 22.804], [0.622, 4.56, 18.729], [6.054, 4.231, 18.979], [3.833, 0.722, 24.194], [5.085, 0.721, 22.609], [7.614, 0.719, 22.808], [1.589, 0.074, 15.785], [5.086, 7.72, 22.607], [3.833, 7.724, 24.191], [3.836, 4.223, 24.195], [0.09, 0.73, 20.364], [6.272, 9.403, 20.93], [2.363, 1.811, 15.62], [1.25, 5.976, 23.088], [7.468, 9.269, 19.168], [8.458, 4.531, 19.936], [6.499, 5.97, 23.092], [7.613, 7.722, 22.806], [5.085, 4.222, 22.61], [10.337, 0.722, 22.608], [1.147, 9.421, 20.934], [10.382, 5.975, 24.561], [2.105, 5.954, 19.214], [1.082, 0.375, 18.679], [6.112, 6.016, 20.973], [2.363, 7.726, 22.799], [2.364, 0.726, 22.802], [8.718, 10.296, 17.828], [6.498, 2.468, 23.094], [7.475, 2.683, 19.201], [1.247, 9.476, 23.088], [9.133, 9.743, 20.357], [5.062, 0.775, 20.517], [10.377, 9.476, 24.563], [1.25, 2.474, 23.09], [2.688, 2.475, 24.619], [8.033, 2.844, 17.372], [2.712, 5.243, 16.81], [0.755, 5.976, 20.906], [6.492, 0.742, 18.988], [5.124, 9.471, 24.561], [9.086, 4.22, 24.191], [5.13, 2.471, 24.567], [5.132, 5.975, 24.567], [7.935, 9.472, 24.626], [2.364, 4.224, 22.804], [3.414, 7.493, 18.801], [10.325, 4.006, 20.446], [10.336, 4.22, 22.605], [2.24, 9.253, 18.895], [4.175, 10.189, 13.796], [7.682, 5.886, 13.229], [9.744, 8.42, 16.664], [6.538, 1.587, 12.342], [9.656, 4.307, 16.845], [4.806, 6.92, 14.792], [9.434, 3.433, 14.507], [4.8, 0.461, 14.773], [3.471, 4.28, 17.441], [10.143, 0.151, 16.019], [3.658, 6.627, 12.669], [7.691, 1.828, 14.29], [4.897, 8.248, 16.526], [6.13, 7.17, 12.039], [7.236, 4.144, 11.794], [7.205, 8.426, 17.012], [8.814, 2.371, 13.838], [5.404, 10.401, 15.803], [2.329, 5.195, 15.336], [3.718, 6.676, 14.074], [9.258, 2.175, 19.964], [0.886, 4.8, 15.317], [8.355, 6.09, 17.527], [3.453, 4.429, 18.794], [7.311, 1.021, 16.32], [10.284, 7.679, 13.895], [9.539, 9.78, 16.896]]}, "structure_after_r2SCAN": {"cell_angstrom": [10.5, 10.5, 30.0], "elements": "Si Si O O O O Si Si O Si Si Si O O Si O O O O O Si Si Si O Si Si O O Si Si O Si O O O O O Si Si O O O O O O O O O O O Si O Si O O O Si O O O Si O O O O O O O O Si Si O O O O O Hf Hf Hf O O O Hf O O O O O Hf O Hf O Hf O O O O Hf O O Hf O Hf Hf Hf O O Hf Hf O Hf O O O O O Hf O O O O O Hf Hf Hf O Hf O Hf O O O O O O Hf O O O O O Hf O Hf O Ca O Ca Ca O O B B O O O Ca O O O B O B B O O O O Ca Ca B", "tags": "111011101000100000101010100111110001000011100110010010100101111001100101112111111212122221212121122212221112112222121112212121122211112222221121111111111111111111111111111", "positions_angstrom": [[2.766, 10.3, 12.936], [8.049, 1.071, 9.306], [4.57, 5.441, 10.37], [2.651, 1.291, 7.37], [1.625, 9.719, 13.974], [6.549, 9.987, 12.034], [4.644, 6.731, 11.386], [8.625, 1.405, 6.26], [8.296, 8.08, 12.838], [2.862, 2.906, 7.3], [1.826, 6.92, 8.653], [10.411, 3.842, 6.211], [3.05, 6.092, 14.942], [6.499, 3.457, 7.534], [7.624, 4.631, 7.578], [4.256, 3.054, 6.379], [7.015, 5.874, 6.754], [8.949, 10.359, 5.838], [8.638, 6.632, 15.083], [7.37, 8.236, 5.712], [9.962, 2.014, 11.115], [3.783, 0.12, 7.407], [3.21, 4.613, 10.012], [3.461, 9.398, 6.376], [7.144, 8.527, 11.839], [7.291, 8.768, 8.918], [8.755, 1.414, 7.904], [10.273, 5.712, 13.155], [0.306, 4.449, 13.912], [7.915, 3.852, 10.377], [9.374, 1.916, 12.625], [3.802, 2.34, 15.342], [2.096, 7.242, 5.507], [6.136, 8.044, 8.028], [7.091, 1.838, 5.774], [3.331, 3.726, 14.695], [9.135, 4.276, 7.123], [0.604, 6.722, 5.994], [6.324, 7.329, 6.565], [3.176, 3.6, 8.759], [2.828, 1.427, 12.828], [1.055, 1.849, 10.992], [7.232, 2.342, 9.967], [7.843, 4.937, 9.141], [9.776, 2.42, 5.628], [7.651, 8.152, 10.318], [1.687, 8.34, 9.444], [1.421, 3.504, 6.794], [3.222, 7.095, 7.83], [9.507, 3.426, 10.468], [3.409, 7.758, 6.352], [8.639, 8.682, 7.959], [8.513, 6.979, 16.601], [4.869, 7.239, 5.843], [4.093, 7.965, 10.515], [10.0, 7.893, 5.729], [8.78, 8.806, 6.311], [2.6, 9.809, 11.412], [7.026, 10.352, 9.166], [4.93, 1.461, 14.532], [2.058, 2.604, 12.022], [4.432, 2.746, 16.803], [2.033, 5.713, 9.735], [5.224, 0.85, 7.183], [3.758, 9.966, 8.868], [1.154, 3.443, 13.006], [3.054, 3.601, 11.27], [0.204, 5.249, 5.374], [0.657, 6.54, 7.612], [3.039, 9.067, 10.029], [5.748, 2.313, 6.662], [9.263, 0.768, 10.34], [6.232, 7.0, 18.978], [6.542, 1.87, 20.996], [8.162, 1.813, 24.615], [8.67, 6.816, 19.797], [7.435, 5.289, 19.195], [4.941, 3.451, 20.496], [4.952, 7.009, 20.472], [1.13, 7.04, 18.935], [4.074, 1.661, 20.4], [2.912, 5.317, 24.608], [10.43, 7.276, 20.529], [10.604, 1.815, 24.558], [2.963, 8.878, 16.888], [8.164, 5.311, 24.61], [2.906, 8.816, 24.612], [10.558, 7.068, 22.601], [9.309, 7.064, 24.188], [4.05, 9.034, 20.074], [6.722, 8.812, 23.087], [1.273, 1.791, 20.98], [9.31, 0.062, 24.19], [3.757, 5.262, 20.763], [7.835, 3.559, 22.798], [0.855, 3.902, 18.732], [6.294, 3.575, 18.968], [4.056, 0.064, 24.188], [5.308, 0.062, 22.603], [7.837, 0.06, 22.802], [1.74, -0.366, 15.984], [5.309, 7.062, 22.601], [4.056, 7.065, 24.185], [4.059, 3.564, 24.189], [0.328, 0.082, 20.302], [6.491, 8.762, 20.932], [2.551, 1.356, 15.728], [1.473, 5.317, 23.082], [7.676, 8.67, 19.182], [8.71, 3.89, 19.878], [6.722, 5.311, 23.086], [7.836, 7.064, 22.8], [5.308, 3.563, 22.605], [10.56, 0.064, 22.602], [1.385, 8.798, 20.892], [10.605, 5.316, 24.555], [2.343, 5.301, 19.215], [1.258, -0.305, 18.527], [6.351, 5.349, 20.97], [2.586, 7.068, 22.793], [2.587, 0.067, 22.796], [8.858, 9.875, 17.893], [6.721, 1.81, 23.088], [7.712, 2.021, 19.164], [1.47, 8.817, 23.082], [9.381, 9.096, 20.331], [5.269, 0.141, 20.52], [10.6, 8.817, 24.557], [1.473, 1.816, 23.084], [2.911, 1.816, 24.613], [8.332, 2.257, 17.368], [2.923, 4.671, 16.914], [0.984, 5.315, 20.907], [6.661, 0.123, 18.999], [5.347, 8.812, 24.555], [9.309, 3.561, 24.185], [5.353, 1.812, 24.561], [5.355, 5.316, 24.561], [8.158, 8.813, 24.62], [2.587, 3.566, 22.798], [3.646, 6.854, 18.799], [10.548, 3.349, 20.444], [10.559, 3.562, 22.599], [2.492, 8.58, 18.853], [4.134, 9.849, 13.709], [7.46, 5.904, 13.333], [9.876, 7.883, 16.994], [6.635, 1.637, 12.377], [9.893, 3.824, 16.861], [5.374, 6.351, 14.525], [9.549, 3.468, 14.488], [4.945, 0.025, 14.603], [3.721, 3.692, 17.472], [10.249, -0.506, 16.002], [3.765, 6.359, 12.704], [7.822, 1.823, 14.337], [5.098, 7.765, 16.278], [6.08, 7.202, 11.943], [7.283, 4.144, 11.805], [7.33, 7.992, 17.078], [8.913, 2.406, 13.84], [5.662, 9.902, 15.524], [2.622, 4.809, 15.421], [4.12, 6.228, 14.049], [9.478, 1.522, 19.991], [1.136, 4.653, 15.329], [8.436, 5.556, 17.423], [3.691, 3.748, 18.826], [7.583, 0.526, 16.136], [10.171, 7.785, 13.813], [9.678, 9.258, 17.029]]}, "run_times": ["melt and quench of 2 cells with the learned potential PET-MAD, 64 runs (171 atoms): 2,069 to 6,524 s each on 4 vCPUs (AMD EPYC, Intel Xeon).", "r²SCAN relaxation, 128 runs (171 atoms): 123 to 849 s each on 16 vCPUs (AMD EPYC, Intel Xeon).", "HSE06 single point, 4 runs (171 atoms): 473 to 707 s each on 16 vCPUs (AMD EPYC)."]}